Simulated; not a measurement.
{"material": "amorphous SiO₂/largely crystalline HfO₂ with an oxide layer of 50% B and 50% Mg", "family": "dipole layers between amorphous silica and largely crystalline hafnia", "design": {"dopant": "Mg", "codopant": "B", "share": 50}, "added_cations_1e14_per_cm2": {"B": 3.63, "Mg": 3.63}, "method": "Learned potentials made this structure. NEP89 quenched the two films, and PET-MAD relaxed them, and then, with every mass set to 25 u, melted the middle of the stack at 5000 K, held it at 3200 K for 4.5 ps, cooled it to 1400 K in 9 ps and then to 100 K, and relaxed it. r²SCAN at 500 eV (PAW, Γ point, dipole correction) then relaxed it for up to 12 steps, towards 0.12 eV/Å. Atoms tagged 0 stayed where the potentials put them, and those tagged 2 moved as one body. The undoped stacks' and crystalline oxides' values were calculated beforehand in the DFT code, with the same PAW files. A threshold shift is the vacuum step of a blank, which is the same stack with a layer of HfO₂, less this stack's.", "check_against_measurements": "This method missed its check: for six elements, differences between mean shifts were 0.32 V off, where 0.25 was allowed and predicting no change gives 0.44. That supports a large change's direction, and not its size. The other quantities are unchecked.", "limits": "There is no silicon channel, gate metal or fixed charge, and the layer was put at the interface by hand. The potentials have no explicit long-range electrostatics. PET-MAD's energies favour large dipoles more than r²SCAN's do, so it probably exaggerates differences between layers. The slab's free faces can set its gap. The melt's height is fixed by an assumed volume for each oxide, which the added thickness mostly repeats.", "note": "This is one small glass. Its step scatters from glass to glass by 0.6 to 1.2 V, depending on the layer, so only the mean of many is a prediction. A state's shares are as the DFT code divides it among the atoms, and another division would give other shares.", "zero_of_the_shifts": "The blank only adds HfO₂ to HfO₂, which should shift nothing, yet its vacuum step lies 0.26 ± 0.05 V from that of the stack with no layer, for an unknown cause. So the zero of these shifts is unsure by about that much, and those from the blank were mostly more negative than the measured ones. This layer's mean shift is negative from the blank and positive from the stack with no layer, so the calculation doesn't show which way it moves a threshold.", "threshold_shift_of_all_cells_V": {"mean": -0.23, "standard_error": 0.079, "cells": 127, "mean_from_the_stack_with_no_layer": 0.039}, "r2SCAN": {"vacuum_step_hafnia_less_silica_eV": -1.867, "slab_gap_eV": 4.239, "highest_filled_state_shares": {"O": 0.95, "Si": 0.04, "Hf": 0.0, "Mg": 0.01, "B": 0.0}, "lowest_empty_state_shares": {"O": 0.39, "Si": 0.0, "Hf": 0.61, "Mg": 0.0, "B": 0.0}, "threshold_shift_V": 0.322, "largest_force_left_eV_per_angstrom": 0.098, "dopants": {"B": {"effective_coordination_number": 3.17, "oxygen_bond_angstrom": 1.396, "share_of_its_oxygens_on_Si": 0.33, "share_of_its_oxygens_on_Hf": 0.67}, "Mg": {"effective_coordination_number": 3.69, "oxygen_bond_angstrom": 1.977, "share_of_its_oxygens_on_Si": 0.64, "share_of_its_oxygens_on_Hf": 0.36}}, "Si_O_Si_bridges": 41, "oxygens_on_one_Si": 14, "O_O_bonds": 0}, "structure_from_the_learned_potentials": {"cell_angstrom": [10.5, 10.5, 28.0], "elements": "O Si Si Si O O O Si O O O O O O O Si O O Si Si O O Si O O Si O O Si O Si O Si O Si O O O Si O O O O O Si Si O O O Si O O O O Si O O Si O O O O O Si O Si O Si Si Si O O O O O Hf O Hf O O Hf Hf Hf Hf Hf O O O Hf O O O O Hf O Hf O O O O O O O O O O O O O Hf O Hf Hf O Hf Hf O O O O Hf Hf O O O Hf O O Hf O Hf Hf Hf O O O Hf O O O O Hf O O Mg O B O O O Mg B B Mg O O B Mg O O O O", "tags": "111010100110101011000100100011101000011111101111011010101000010100111010111121111111212121222221221212221222122122211111211122211122221122122121111111111111111111", "positions_angstrom": [[9.78, 5.124, 17.02], [6.754, 9.672, 10.189], [4.378, 10.201, 14.684], [6.634, 8.382, 7.274], [6.21, 3.662, 13.383], [3.826, 2.789, 8.588], [7.199, 8.683, 11.412], [9.465, 2.589, 8.041], [0.504, 2.255, 7.577], [1.72, 6.69, 11.849], [10.379, 5.644, 10.206], [0.215, 10.23, 7.535], [5.191, 9.991, 10.616], [9.564, 5.928, 5.854], [5.488, 3.004, 10.794], [0.152, 10.073, 5.899], [9.866, 0.804, 11.822], [9.888, 6.156, 12.774], [8.408, 1.641, 5.605], [4.251, 2.934, 7.049], [5.741, 6.997, 7.275], [4.72, 0.015, 13.112], [5.97, 5.375, 7.196], [7.142, 5.053, 6.133], [5.953, 6.356, 10.915], [5.689, 0.572, 5.867], [8.088, 7.968, 6.73], [10.138, 7.206, 8.164], [8.73, 1.447, 10.858], [0.851, 4.075, 11.948], [7.042, 5.513, 9.974], [8.391, 1.663, 7.239], [4.094, 3.485, 10.061], [6.766, 9.087, 8.716], [2.854, 0.858, 5.912], [1.548, 0.157, 5.24], [4.211, 0.313, 5.197], [1.171, 0.77, 9.711], [9.702, 7.043, 9.688], [1.278, 0.205, 15.863], [3.728, 4.987, 10.339], [7.794, 0.358, 10.145], [3.005, 2.622, 10.977], [4.683, 4.481, 6.749], [0.501, 5.652, 11.671], [4.381, 9.461, 11.928], [4.862, 7.922, 12.413], [9.263, 2.388, 9.654], [3.076, 2.492, 5.987], [8.741, 6.34, 13.855], [8.102, 6.643, 9.594], [6.43, 4.784, 8.632], [10.083, 8.228, 10.658], [9.149, 4.119, 7.645], [6.429, 7.43, 12.032], [2.651, 0.53, 7.522], [2.826, 9.438, 11.566], [9.586, 7.378, 6.631], [9.504, 0.503, 5.206], [8.792, 3.213, 5.206], [6.974, 1.133, 5.016], [7.569, 4.484, 11.098], [6.045, 9.573, 6.361], [6.682, 3.329, 11.86], [5.433, 1.809, 6.903], [8.686, 4.574, 6.151], [7.753, 2.137, 11.952], [0.236, 1.028, 13.165], [2.115, 3.136, 12.243], [1.196, 0.878, 8.156], [9.212, 7.311, 15.097], [10.424, 8.464, 5.734], [9.872, 0.327, 18.053], [3.036, 3.948, 13.288], [1.248, 2.493, 19.37], [8.558, 6.568, 17.688], [10.13, 1.253, 21.169], [3.094, 3.883, 18.894], [4.521, 10.044, 18.376], [1.307, 7.75, 19.395], [6.522, 4.041, 18.865], [10.222, 4.004, 18.817], [10.362, 9.127, 18.885], [4.978, 1.341, 17.562], [6.63, 5.032, 22.557], [0.937, 8.315, 15.206], [4.881, 8.984, 22.922], [1.324, 4.568, 14.866], [4.881, 7.616, 21.452], [10.04, 8.005, 17.132], [3.125, 3.781, 20.972], [6.629, 6.5, 21.163], [10.133, 3.781, 20.975], [10.129, 5.03, 22.56], [3.127, 1.252, 21.166], [6.808, 3.824, 15.308], [4.876, 3.734, 22.922], [1.382, 8.98, 22.923], [4.93, 7.798, 19.393], [10.128, 6.5, 21.167], [5.042, 2.476, 19.348], [1.381, 3.734, 22.934], [1.378, 0.923, 22.984], [8.379, 0.927, 22.983], [7.019, 5.369, 16.84], [8.376, 6.178, 22.981], [6.636, 3.779, 20.974], [4.88, 0.925, 22.976], [3.051, 6.096, 14.083], [4.88, 2.366, 21.451], [6.637, 9.029, 20.968], [1.282, 1.203, 17.574], [1.379, 7.615, 21.449], [1.378, 6.177, 22.981], [8.38, 7.617, 21.449], [3.612, 7.552, 15.372], [8.337, 5.318, 19.168], [8.498, 4.89, 14.56], [6.848, 0.324, 17.877], [1.728, 10.117, 18.7], [10.129, 10.277, 22.555], [3.106, 8.594, 18.841], [6.009, 3.056, 17.034], [4.773, 4.979, 18.752], [3.131, 6.501, 21.167], [6.632, 10.28, 22.554], [10.132, 9.03, 20.968], [3.083, 2.303, 17.527], [6.402, 9.07, 18.783], [8.407, 8.156, 19.172], [1.379, 2.368, 21.458], [8.381, 2.37, 21.456], [3.128, 10.277, 22.553], [8.384, 3.735, 22.933], [6.667, 7.584, 17.277], [2.998, 7.616, 17.153], [3.128, 5.029, 22.558], [6.633, 1.251, 21.164], [10.482, 2.733, 17.148], [4.881, 6.177, 22.984], [8.383, 8.984, 22.925], [10.072, 3.694, 15.436], [3.129, 9.029, 20.966], [1.484, 4.961, 18.72], [8.416, 1.524, 17.565], [8.225, 2.655, 15.817], [6.135, 6.463, 16.643], [10.228, 2.12, 14.191], [0.646, 10.002, 13.603], [1.703, 1.614, 12.656], [1.01, 8.598, 11.865], [2.431, 4.882, 14.166], [10.292, 7.907, 15.775], [3.59, 6.144, 11.865], [5.157, 6.248, 15.787], [2.858, 9.459, 14.595], [1.395, 9.712, 14.885], [2.492, 0.735, 10.931], [4.606, 0.974, 15.598], [8.329, 2.742, 19.143], [5.13, 8.872, 15.193], [7.308, 6.85, 13.257]]}, "structure_after_r2SCAN": {"cell_angstrom": [10.5, 10.5, 28.0], "elements": "O Si Si Si O O O Si O O O O O O O Si O O Si Si O O Si O O Si O O Si O Si O Si O Si O O O Si O O O O O Si Si O O O Si O O O O Si O O Si O O O O O Si O Si O Si Si Si O O O O O Hf O Hf O O Hf Hf Hf Hf Hf O O O Hf O O O O Hf O Hf O O O O O O O O O O O O O Hf O Hf Hf O Hf Hf O O O O Hf Hf O O O Hf O O Hf O Hf Hf Hf O O O Hf O O O O Hf O O Mg O B O O O Mg B B Mg O O B Mg O O O O", "tags": "111010100110101011000100100011101000011111101111011010101000010100111010111121111111212121222221221212221222122122211111211122211122221122122121111111111111111111", "positions_angstrom": [[9.641, 4.822, 17.0], [6.715, 9.631, 10.2], [4.251, 9.925, 14.653], [6.634, 8.382, 7.274], [6.113, 3.517, 13.324], [3.826, 2.789, 8.588], [7.149, 8.634, 11.428], [9.465, 2.589, 8.041], [0.504, 2.255, 7.577], [1.652, 6.616, 11.831], [10.379, 5.545, 10.165], [0.215, 10.23, 7.535], [5.135, 9.908, 10.609], [9.564, 5.928, 5.854], [5.569, 2.909, 10.694], [0.152, 10.073, 5.899], [9.818, 0.655, 11.76], [9.838, 5.875, 12.744], [8.408, 1.641, 5.605], [4.251, 2.934, 7.049], [5.741, 6.997, 7.275], [4.652, -0.179, 13.12], [5.97, 5.375, 7.196], [7.142, 5.053, 6.133], [5.926, 6.34, 10.815], [5.689, 0.572, 5.867], [8.088, 7.968, 6.73], [10.138, 7.206, 8.164], [8.717, 1.398, 10.839], [0.985, 3.962, 11.883], [7.044, 5.479, 9.962], [8.391, 1.663, 7.239], [4.126, 3.395, 10.083], [6.766, 9.087, 8.716], [2.854, 0.858, 5.912], [1.548, 0.157, 5.24], [4.211, 0.313, 5.197], [1.181, 0.782, 9.709], [9.704, 6.962, 9.677], [1.168, -0.086, 15.8], [3.717, 4.866, 10.449], [7.7, 0.36, 10.17], [3.137, 2.459, 11.031], [4.683, 4.481, 6.749], [0.498, 5.51, 11.636], [4.334, 9.312, 11.9], [4.82, 7.783, 12.387], [9.251, 2.352, 9.647], [3.076, 2.492, 5.987], [8.656, 6.07, 13.784], [8.11, 6.589, 9.568], [6.43, 4.784, 8.632], [10.026, 8.133, 10.678], [9.149, 4.119, 7.645], [6.401, 7.338, 11.991], [2.651, 0.53, 7.522], [2.796, 9.283, 11.494], [9.586, 7.378, 6.631], [9.504, 0.503, 5.206], [8.792, 3.213, 5.206], [6.974, 1.133, 5.016], [7.542, 4.477, 11.122], [6.045, 9.573, 6.361], [6.685, 3.265, 11.824], [5.433, 1.809, 6.903], [8.686, 4.574, 6.151], [7.818, 2.138, 11.964], [0.226, 0.843, 13.074], [2.157, 2.921, 12.25], [1.196, 0.878, 8.156], [9.087, 7.02, 15.052], [10.424, 8.464, 5.734], [9.722, 0.02, 17.983], [2.951, 3.545, 13.499], [1.078, 2.138, 19.314], [8.405, 6.26, 17.623], [9.951, 0.882, 21.106], [2.956, 3.533, 18.835], [4.359, 9.694, 18.307], [1.13, 7.415, 19.331], [6.393, 3.703, 18.814], [10.084, 3.66, 18.76], [10.203, 8.816, 18.825], [4.841, 1.004, 17.532], [6.451, 4.661, 22.494], [0.777, 8.065, 15.101], [4.702, 8.613, 22.859], [1.227, 4.429, 14.913], [4.702, 7.245, 21.388], [9.917, 7.707, 17.069], [2.946, 3.411, 20.908], [6.45, 6.129, 21.1], [9.954, 3.41, 20.912], [9.95, 4.66, 22.497], [2.949, 0.882, 21.103], [6.718, 3.51, 15.253], [4.698, 3.364, 22.859], [1.203, 8.61, 22.86], [4.749, 7.446, 19.329], [9.95, 6.13, 21.104], [4.86, 2.127, 19.298], [1.203, 3.363, 22.871], [1.2, 0.553, 22.921], [8.2, 0.556, 22.92], [6.884, 5.065, 16.728], [8.197, 5.808, 22.918], [6.458, 3.409, 20.911], [4.702, 0.554, 22.913], [2.979, 5.818, 13.956], [4.701, 1.995, 21.388], [6.458, 8.658, 20.905], [1.132, 0.882, 17.512], [1.2, 7.245, 21.386], [1.2, 5.806, 22.918], [8.201, 7.247, 21.386], [3.474, 7.269, 15.295], [8.136, 5.001, 19.098], [8.389, 4.619, 14.481], [6.695, -0.028, 17.842], [1.565, 9.782, 18.636], [9.951, 9.907, 22.492], [2.932, 8.252, 18.77], [5.96, 2.684, 16.998], [4.632, 4.619, 18.669], [2.952, 6.13, 21.104], [6.453, 9.91, 22.49], [9.953, 8.659, 20.904], [2.942, 1.968, 17.484], [6.224, 8.716, 18.722], [8.245, 7.821, 19.108], [1.2, 1.998, 21.395], [8.203, 1.999, 21.393], [2.95, 9.906, 22.49], [8.206, 3.364, 22.87], [6.51, 7.265, 17.209], [2.817, 7.326, 17.053], [2.95, 4.659, 22.495], [6.454, 0.881, 21.101], [10.387, 2.449, 17.068], [4.702, 5.807, 22.921], [8.204, 8.613, 22.862], [9.99, 3.46, 15.388], [2.95, 8.658, 20.903], [1.338, 4.608, 18.692], [8.237, 1.189, 17.477], [8.156, 2.359, 15.714], [5.988, 6.152, 16.562], [10.271, 1.942, 14.12], [0.579, 9.803, 13.517], [1.682, 1.387, 12.531], [0.97, 8.502, 11.836], [2.35, 4.609, 14.185], [10.16, 7.632, 15.71], [3.517, 6.112, 11.859], [4.978, 5.954, 15.743], [2.74, 9.179, 14.512], [1.276, 9.448, 14.802], [2.593, 0.592, 10.809], [4.448, 0.687, 15.582], [8.176, 2.395, 19.075], [4.994, 8.59, 15.161], [7.263, 6.674, 13.181]]}, "run_times": ["melt and quench of 2 cells with the learned potential PET-MAD, 64 runs (162 atoms): 2,674 to 4,575 s each on 4 vCPUs (AMD EPYC, Intel Xeon).", "r²SCAN relaxation, 128 runs (162 atoms): 99 to 1,332 s each on 16 vCPUs (AMD EPYC, Intel Xeon).", "HSE06 single point, 4 runs (162 atoms): 365 to 832 s each on 16 vCPUs (AMD EPYC, Intel Xeon)."]}